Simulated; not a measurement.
{"series": "On fluorinated bixbyite In₂O₃(111), with 3.4 F per nm², one In atom takes one OCH₃ after another", "what_changes": "their number", "about": "These values are gathered from the members' own records, and the series may have further members that aren't given here. A pair of members is compared in the methods that have both. The methods disagree on it if two put it in opposite orders, each by more than any stated margin, and it's otherwise too close to tell if one is within that margin. Signs are counted likewise. A percentage is null where the mean size is within the margin. Agreement between methods doesn't show that they're right.", "quantities": [{"quantity": "the energy to take up the last ligand from its acid, in eV", "methods_and_checks": ["A model of a step in thermal atomic layer etching. Materials and reagents are varied systematically, so this pair needn't be a known or workable etch. Each value is the energy of its equation's right side less the left, so a large positive one is a very unfavourable step. What isn't in square brackets is a gas. Each gas is the one written molecule, though some would condense or form dimers, as those of Al and Ga do strongly. Plane-wave PAW DFT, with no zero-point terms. Learned potentials proposed the structures, r²SCAN+rVV10 converged them, and any other method is a single point on those. RPBE has no dispersion term, so can put a state that dispersion binds, as it does a large adsorbed molecule, far too high. This sort missed our check against the temperatures at which chlorosilanes and TiCl₄ begin to etch fluoride powders, which tests only an order. Over 17 cases, the energy of an atom's whole removal from one flat face in r²SCAN+rVV10 put 28 of 38 like pairs (74%) in the measured order, where the mark was 75% and chance gives 50%. Those cases rest on seven slabs, and no other ligand or sort of surface was tested. With two or more ligands on the atom, one search alone can miss a far lower form. "], "members": [{"member": "1", "note": "[surface] + CH₃OH → [In with 1 OCH₃] + HF.", "r²SCAN+rVV10": 0.05, "HSE06-D3(BJ)": -0.01, "rev-vdW-DF2": -0.02, "RPBE": 0.26, "ωB97M-V": 0.02}, {"member": "2", "note": "[In with 1 OCH₃] + CH₃OH → [In with 2 OCH₃] + HF.", "r²SCAN+rVV10": 0.14, "HSE06-D3(BJ)": 0.08, "rev-vdW-DF2": 0.08, "RPBE": 0.4, "ωB97M-V": 0.11}, {"member": "3", "note": "[In with 2 OCH₃] + CH₃OH → [In with 3 OCH₃] + HF.", "r²SCAN+rVV10": 0.19, "HSE06-D3(BJ)": 0.12, "rev-vdW-DF2": 0.13, "RPBE": 0.48, "ωB97M-V": 0.15}], "agreement": {"margin": 0.03, "all methods but RPBE": {"on_each_member's_sign": {"agree": 2, "disagree": 0, "too_close_to_tell": 1}, "on_each_pair's_order": {"agree": 3, "disagree": 0}}, "all methods": {"on_each_member's_sign": {"agree": 2, "disagree": 0, "too_close_to_tell": 1}, "on_each_pair's_order": {"agree": 3, "disagree": 0}}, "HSE06-D3(BJ) against r²SCAN+rVV10": {"on_each_member's_sign": {"agree": 2, "disagree": 0, "too_close_to_tell": 1}, "on_each_pair's_order": {"agree": 3, "disagree": 0}, "mean_difference": -0.0633, "mean_absolute_difference_as_percent_of_the_mean_size": 50.0, "mean_absolute_difference_in_changes_between_members_as_percent_of_their_mean_size": 7.1}, "rev-vdW-DF2 against r²SCAN+rVV10": {"on_each_member's_sign": {"agree": 2, "disagree": 0, "too_close_to_tell": 1}, "on_each_pair's_order": {"agree": 3, "disagree": 0}, "mean_difference": -0.0633, "mean_absolute_difference_as_percent_of_the_mean_size": 50.0, "mean_absolute_difference_in_changes_between_members_as_percent_of_their_mean_size": 7.1}, "ωB97M-V against r²SCAN+rVV10": {"on_each_member's_sign": {"agree": 2, "disagree": 0, "too_close_to_tell": 1}, "on_each_pair's_order": {"agree": 3, "disagree": 0}, "mean_difference": -0.0333, "mean_absolute_difference_as_percent_of_the_mean_size": 26.3, "mean_absolute_difference_in_changes_between_members_as_percent_of_their_mean_size": 7.1}, "RPBE against r²SCAN+rVV10": {"on_each_member's_sign": {"agree": 3, "disagree": 0}, "on_each_pair's_order": {"agree": 3, "disagree": 0}, "mean_difference": 0.253, "mean_absolute_difference_as_percent_of_the_mean_size": 200.0, "mean_absolute_difference_in_changes_between_members_as_percent_of_their_mean_size": 57.1}}}, {"quantity": "the energy for the atom to leave with its ligands, in eV", "methods_and_checks": ["A model of a step in thermal atomic layer etching. Materials and reagents are varied systematically, so this pair needn't be a known or workable etch. Each value is the energy of its equation's right side less the left, so a large positive one is a very unfavourable step. What isn't in square brackets is a gas. Each gas is the one written molecule, though some would condense or form dimers, as those of Al and Ga do strongly. Plane-wave PAW DFT, with no zero-point terms. Learned potentials proposed the structures, r²SCAN+rVV10 converged them, and any other method is a single point on those. RPBE has no dispersion term, so can put a state that dispersion binds, as it does a large adsorbed molecule, far too high. This sort missed our check against the temperatures at which chlorosilanes and TiCl₄ begin to etch fluoride powders, which tests only an order. Over 17 cases, the energy of an atom's whole removal from one flat face in r²SCAN+rVV10 put 28 of 38 like pairs (74%) in the measured order, where the mark was 75% and chance gives 50%. Those cases rest on seven slabs, and no other ligand or sort of surface was tested. With two or more ligands on the atom, one search alone can miss a far lower form. "], "members": [{"member": "1", "note": "[In with 1 OCH₃] → [vacancy] + InF₂(OCH₃).", "r²SCAN+rVV10": 6.89, "HSE06-D3(BJ)": 6.46, "rev-vdW-DF2": 5.8, "RPBE": 3.93, "ωB97M-V": 6.96}, {"member": "2", "note": "[In with 2 OCH₃] → [vacancy] + InF(OCH₃)₂.", "r²SCAN+rVV10": 7.07, "HSE06-D3(BJ)": 6.7, "rev-vdW-DF2": 6.01, "RPBE": 3.92, "ωB97M-V": 7.19}, {"member": "3", "note": "[In with 3 OCH₃] → [vacancy] + In(OCH₃)₃.", "r²SCAN+rVV10": 7.33, "HSE06-D3(BJ)": 6.98, "rev-vdW-DF2": 6.28, "RPBE": 3.91, "ωB97M-V": 7.48}], "agreement": {"margin": 0.03, "all methods but RPBE": {"on_each_member's_sign": {"agree": 3, "disagree": 0}, "on_each_pair's_order": {"agree": 3, "disagree": 0}}, "all methods": {"on_each_member's_sign": {"agree": 3, "disagree": 0}, "on_each_pair's_order": {"agree": 0, "disagree": 0, "too_close_to_tell": 3}}, "HSE06-D3(BJ) against r²SCAN+rVV10": {"on_each_member's_sign": {"agree": 3, "disagree": 0}, "on_each_pair's_order": {"agree": 3, "disagree": 0}, "mean_difference": -0.383, "mean_absolute_difference_as_percent_of_the_mean_size": 5.4, "mean_absolute_difference_in_changes_between_members_as_percent_of_their_mean_size": 18.2}, "rev-vdW-DF2 against r²SCAN+rVV10": {"on_each_member's_sign": {"agree": 3, "disagree": 0}, "on_each_pair's_order": {"agree": 3, "disagree": 0}, "mean_difference": -1.07, "mean_absolute_difference_as_percent_of_the_mean_size": 15.0, "mean_absolute_difference_in_changes_between_members_as_percent_of_their_mean_size": 9.1}, "ωB97M-V against r²SCAN+rVV10": {"on_each_member's_sign": {"agree": 3, "disagree": 0}, "on_each_pair's_order": {"agree": 3, "disagree": 0}, "mean_difference": 0.113, "mean_absolute_difference_as_percent_of_the_mean_size": 1.6, "mean_absolute_difference_in_changes_between_members_as_percent_of_their_mean_size": 18.2}, "RPBE against r²SCAN+rVV10": {"on_each_member's_sign": {"agree": 3, "disagree": 0}, "on_each_pair's_order": {"agree": 0, "disagree": 0, "too_close_to_tell": 3}, "mean_difference": -3.18, "mean_absolute_difference_as_percent_of_the_mean_size": 44.8, "mean_absolute_difference_in_changes_between_members_as_percent_of_their_mean_size": 104.5}}}, {"quantity": "the energy of the whole removal from this site, in eV", "methods_and_checks": ["A model of a step in thermal atomic layer etching. Materials and reagents are varied systematically, so this pair needn't be a known or workable etch. Each value is the energy of its equation's right side less the left, so a large positive one is a very unfavourable step. What isn't in square brackets is a gas. Each gas is the one written molecule, though some would condense or form dimers, as those of Al and Ga do strongly. Plane-wave PAW DFT, with no zero-point terms. Learned potentials proposed the structures, r²SCAN+rVV10 converged them, and any other method is a single point on those. RPBE has no dispersion term, so can put a state that dispersion binds, as it does a large adsorbed molecule, far too high. This sort missed our check against the temperatures at which chlorosilanes and TiCl₄ begin to etch fluoride powders, which tests only an order. Over 17 cases, the energy of an atom's whole removal from one flat face in r²SCAN+rVV10 put 28 of 38 like pairs (74%) in the measured order, where the mark was 75% and chance gives 50%. Those cases rest on seven slabs, and no other ligand or sort of surface was tested. With two or more ligands on the atom, one search alone can miss a far lower form. "], "members": [{"member": "1", "note": "[surface] + CH₃OH → [vacancy] + InF₂(OCH₃) + HF.", "r²SCAN+rVV10": 6.94, "HSE06-D3(BJ)": 6.45, "rev-vdW-DF2": 5.77, "RPBE": 4.19, "ωB97M-V": 6.98}, {"member": "2", "note": "[surface] + 2 CH₃OH → [vacancy] + InF(OCH₃)₂ + 2 HF.", "r²SCAN+rVV10": 7.27, "HSE06-D3(BJ)": 6.76, "rev-vdW-DF2": 6.07, "RPBE": 4.57, "ωB97M-V": 7.32}, {"member": "3", "note": "[surface] + 3 CH₃OH → [vacancy] + In(OCH₃)₃ + 3 HF.", "r²SCAN+rVV10": 7.71, "HSE06-D3(BJ)": 7.17, "rev-vdW-DF2": 6.47, "RPBE": 5.04, "ωB97M-V": 7.76}], "agreement": {"margin": 0.03, "all methods but RPBE": {"on_each_member's_sign": {"agree": 3, "disagree": 0}, "on_each_pair's_order": {"agree": 3, "disagree": 0}}, "all methods": {"on_each_member's_sign": {"agree": 3, "disagree": 0}, "on_each_pair's_order": {"agree": 3, "disagree": 0}}, "HSE06-D3(BJ) against r²SCAN+rVV10": {"on_each_member's_sign": {"agree": 3, "disagree": 0}, "on_each_pair's_order": {"agree": 3, "disagree": 0}, "mean_difference": -0.513, "mean_absolute_difference_as_percent_of_the_mean_size": 7.0, "mean_absolute_difference_in_changes_between_members_as_percent_of_their_mean_size": 6.5}, "rev-vdW-DF2 against r²SCAN+rVV10": {"on_each_member's_sign": {"agree": 3, "disagree": 0}, "on_each_pair's_order": {"agree": 3, "disagree": 0}, "mean_difference": -1.2, "mean_absolute_difference_as_percent_of_the_mean_size": 16.5, "mean_absolute_difference_in_changes_between_members_as_percent_of_their_mean_size": 9.1}, "ωB97M-V against r²SCAN+rVV10": {"on_each_member's_sign": {"agree": 3, "disagree": 0}, "on_each_pair's_order": {"agree": 3, "disagree": 0}, "mean_difference": 0.0467, "mean_absolute_difference_as_percent_of_the_mean_size": 0.6, "mean_absolute_difference_in_changes_between_members_as_percent_of_their_mean_size": 1.3}, "RPBE against r²SCAN+rVV10": {"on_each_member's_sign": {"agree": 3, "disagree": 0}, "on_each_pair's_order": {"agree": 3, "disagree": 0}, "mean_difference": -2.71, "mean_absolute_difference_as_percent_of_the_mean_size": 37.0, "mean_absolute_difference_in_changes_between_members_as_percent_of_their_mean_size": 10.4}}}, {"quantity": "the energy to take up the last ligand from another reagent, in eV", "methods_and_checks": ["A model of a step in thermal atomic layer etching. Materials and reagents are varied systematically, so this pair needn't be a known or workable etch. Each value is the energy of its equation's right side less the left, so a large positive one is a very unfavourable step. What isn't in square brackets is a gas. Each gas is the one written molecule, though some would condense or form dimers, as those of Al and Ga do strongly. Plane-wave PAW DFT, with no zero-point terms. Learned potentials proposed the structures, r²SCAN+rVV10 converged them, and any other method is a single point on those. RPBE has no dispersion term, so can put a state that dispersion binds, as it does a large adsorbed molecule, far too high. This sort missed our check against the temperatures at which chlorosilanes and TiCl₄ begin to etch fluoride powders, which tests only an order. Over 17 cases, the energy of an atom's whole removal from one flat face in r²SCAN+rVV10 put 28 of 38 like pairs (74%) in the measured order, where the mark was 75% and chance gives 50%. Those cases rest on seven slabs, and no other ligand or sort of surface was tested. With two or more ligands on the atom, one search alone can miss a far lower form. "], "members": [{"member": "1", "note": "[surface] + Si(CH₃)₃(OCH₃) → [In with 1 OCH₃] + SiF(CH₃)₃.", "r²SCAN+rVV10": -0.5, "HSE06-D3(BJ)": -0.52, "rev-vdW-DF2": -0.53, "RPBE": -0.36, "ωB97M-V": -0.5}, {"member": "2", "note": "[In with 1 OCH₃] + Si(CH₃)₃(OCH₃) → [In with 2 OCH₃] + SiF(CH₃)₃.", "r²SCAN+rVV10": -0.4, "HSE06-D3(BJ)": -0.43, "rev-vdW-DF2": -0.42, "RPBE": -0.22, "ωB97M-V": -0.41}, {"member": "3", "note": "[In with 2 OCH₃] + Si(CH₃)₃(OCH₃) → [In with 3 OCH₃] + SiF(CH₃)₃.", "r²SCAN+rVV10": -0.36, "HSE06-D3(BJ)": -0.38, "rev-vdW-DF2": -0.37, "RPBE": -0.14, "ωB97M-V": -0.37}], "agreement": {"margin": 0.03, "all methods but RPBE": {"on_each_member's_sign": {"agree": 3, "disagree": 0}, "on_each_pair's_order": {"agree": 3, "disagree": 0}}, "all methods": {"on_each_member's_sign": {"agree": 3, "disagree": 0}, "on_each_pair's_order": {"agree": 3, "disagree": 0}}, "HSE06-D3(BJ) against r²SCAN+rVV10": {"on_each_member's_sign": {"agree": 3, "disagree": 0}, "on_each_pair's_order": {"agree": 3, "disagree": 0}, "mean_difference": -0.0233, "mean_absolute_difference_as_percent_of_the_mean_size": 5.6, "mean_absolute_difference_in_changes_between_members_as_percent_of_their_mean_size": 7.1}, "rev-vdW-DF2 against r²SCAN+rVV10": {"on_each_member's_sign": {"agree": 3, "disagree": 0}, "on_each_pair's_order": {"agree": 3, "disagree": 0}, "mean_difference": -0.02, "mean_absolute_difference_as_percent_of_the_mean_size": 4.8, "mean_absolute_difference_in_changes_between_members_as_percent_of_their_mean_size": 14.3}, "ωB97M-V against r²SCAN+rVV10": {"on_each_member's_sign": {"agree": 3, "disagree": 0}, "on_each_pair's_order": {"agree": 3, "disagree": 0}, "mean_difference": -0.00667, "mean_absolute_difference_as_percent_of_the_mean_size": 1.6, "mean_absolute_difference_in_changes_between_members_as_percent_of_their_mean_size": 7.1}, "RPBE against r²SCAN+rVV10": {"on_each_member's_sign": {"agree": 3, "disagree": 0}, "on_each_pair's_order": {"agree": 3, "disagree": 0}, "mean_difference": 0.18, "mean_absolute_difference_as_percent_of_the_mean_size": 42.9, "mean_absolute_difference_in_changes_between_members_as_percent_of_their_mean_size": 57.1}}}, {"quantity": "the energy of the whole removal from this site by that reagent, in eV", "methods_and_checks": ["A model of a step in thermal atomic layer etching. Materials and reagents are varied systematically, so this pair needn't be a known or workable etch. Each value is the energy of its equation's right side less the left, so a large positive one is a very unfavourable step. What isn't in square brackets is a gas. Each gas is the one written molecule, though some would condense or form dimers, as those of Al and Ga do strongly. Plane-wave PAW DFT, with no zero-point terms. Learned potentials proposed the structures, r²SCAN+rVV10 converged them, and any other method is a single point on those. RPBE has no dispersion term, so can put a state that dispersion binds, as it does a large adsorbed molecule, far too high. This sort missed our check against the temperatures at which chlorosilanes and TiCl₄ begin to etch fluoride powders, which tests only an order. Over 17 cases, the energy of an atom's whole removal from one flat face in r²SCAN+rVV10 put 28 of 38 like pairs (74%) in the measured order, where the mark was 75% and chance gives 50%. Those cases rest on seven slabs, and no other ligand or sort of surface was tested. With two or more ligands on the atom, one search alone can miss a far lower form. "], "members": [{"member": "1", "note": "[surface] + Si(CH₃)₃(OCH₃) → [vacancy] + InF₂(OCH₃) + SiF(CH₃)₃.", "r²SCAN+rVV10": 6.39, "HSE06-D3(BJ)": 5.94, "rev-vdW-DF2": 5.27, "RPBE": 3.57, "ωB97M-V": 6.47}, {"member": "2", "note": "[surface] + 2 Si(CH₃)₃(OCH₃) → [vacancy] + InF(OCH₃)₂ + 2 SiF(CH₃)₃.", "r²SCAN+rVV10": 6.17, "HSE06-D3(BJ)": 5.75, "rev-vdW-DF2": 5.06, "RPBE": 3.34, "ωB97M-V": 6.29}, {"member": "3", "note": "[surface] + 3 Si(CH₃)₃(OCH₃) → [vacancy] + In(OCH₃)₃ + 3 SiF(CH₃)₃.", "r²SCAN+rVV10": 6.08, "HSE06-D3(BJ)": 5.65, "rev-vdW-DF2": 4.96, "RPBE": 3.19, "ωB97M-V": 6.21}], "agreement": {"margin": 0.03, "all methods but RPBE": {"on_each_member's_sign": {"agree": 3, "disagree": 0}, "on_each_pair's_order": {"agree": 3, "disagree": 0}}, "all methods": {"on_each_member's_sign": {"agree": 3, "disagree": 0}, "on_each_pair's_order": {"agree": 3, "disagree": 0}}, "HSE06-D3(BJ) against r²SCAN+rVV10": {"on_each_member's_sign": {"agree": 3, "disagree": 0}, "on_each_pair's_order": {"agree": 3, "disagree": 0}, "mean_difference": -0.433, "mean_absolute_difference_as_percent_of_the_mean_size": 7.0, "mean_absolute_difference_in_changes_between_members_as_percent_of_their_mean_size": 9.7}, "rev-vdW-DF2 against r²SCAN+rVV10": {"on_each_member's_sign": {"agree": 3, "disagree": 0}, "on_each_pair's_order": {"agree": 3, "disagree": 0}, "mean_difference": -1.12, "mean_absolute_difference_as_percent_of_the_mean_size": 18.0, "mean_absolute_difference_in_changes_between_members_as_percent_of_their_mean_size": 3.2}, "ωB97M-V against r²SCAN+rVV10": {"on_each_member's_sign": {"agree": 3, "disagree": 0}, "on_each_pair's_order": {"agree": 3, "disagree": 0}, "mean_difference": 0.11, "mean_absolute_difference_as_percent_of_the_mean_size": 1.8, "mean_absolute_difference_in_changes_between_members_as_percent_of_their_mean_size": 16.1}, "RPBE against r²SCAN+rVV10": {"on_each_member's_sign": {"agree": 3, "disagree": 0}, "on_each_pair's_order": {"agree": 3, "disagree": 0}, "mean_difference": -2.85, "mean_absolute_difference_as_percent_of_the_mean_size": 45.8, "mean_absolute_difference_in_changes_between_members_as_percent_of_their_mean_size": 22.6}}}]}